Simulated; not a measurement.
{"formula": "Mg2Au6Zn", "space_group": "P4_2/mnm", "property": "electric field gradients and quadrupole couplings", "method": {"name": "r²SCAN", "program": "dft", "known_error": "These runs use's own PAW data, which differ from the ground state's."}, "notes": ["The gradients are for atoms at rest. Vzz is the tensor's principal value of largest size. A coupling is the size of eQVzz/h, for the isotope's tabulated quadrupole moment Q (Stone, IAEA, INDC(NDS)-0833, 2021). A site's number counts its element's sites in the structure's order.", "Spin–orbit coupling is left out, which can move the gradients at and beside Au. In our tests it moved some heavy elements' by next to nothing, and Bi's in Bi₂Se₃ by over half."], "caution": "Some of these results are doubtful; see the notes after them.", "structure": {"cell": {"a": 8.486, "c": 4.225}, "sites": [["Mg", "4f", 0.3076, 0.3076, 0], ["Au", "4g", 0.3647, 0.6353, 0], ["Au", "8i", 0.0189, 0.674, 0], ["Zn", "2a", 0, 0, 0]], "relaxed_in": "r²SCAN", "starting_structure": "a calculated one from the Alexandria database"}, "values": {"sites": {"Mg": {"Vzz_1e21_V_per_m2": -0.24, "asymmetry": 0.31, "isotope": "25Mg", "quadrupole_coupling_size_MHz": 1.16, "highest_NQR_line_MHz": 0.343}, "Au1": {"Vzz_1e21_V_per_m2": 1.3, "asymmetry": 0.49, "Vzz_axis": "at right angles to c", "isotope": "197Au", "quadrupole_coupling_size_MHz": 17.2, "highest_NQR_line_MHz": 8.95}, "Au2": {"Vzz_1e21_V_per_m2": 6.41, "asymmetry": 0.41, "Vzz_axis": "at right angles to c", "isotope": "197Au", "quadrupole_coupling_size_MHz": 84.7, "highest_NQR_line_MHz": 43.6}, "Zn": {"Vzz_1e21_V_per_m2": 2.67, "asymmetry": 0.17, "isotope": "67Zn", "quadrupole_coupling_size_MHz": 7.87, "highest_NQR_line_MHz": 2.35}}}, "ground_state": {"method": "r²SCAN", "program": "dft", "energy_above_hull_meV_per_atom": 5, "magnetic_order": "none"}, "notes_on_the_results": {"notes": ["At Au1, a coarser mesh of k-points changes the gradient by 21%.", "By Löwdin's projections in the DFT code, Au1's d orbitals hold 9.79 electrons, and dxy + dx²−y² − (dxz + dyz)/2 − dz² is 0.00, with z along the axis of Vzz; Au2's d orbitals hold 9.81 electrons, and dxy + dx²−y² − (dxz + dyz)/2 − dz² is −0.01, with z along the axis of Vzz. These counts move charge from anions to cations, so they compare only between sites with like neighbours, and to about 0.03 electron. A positive imbalance makes Vzz more positive, but uneven p orbitals, which aren't counted, often outweigh it.", "The gradient at Au1 and Au2 is less sure than the known error says. Those of linear gold(I) were 11 to 38% too small, and those of square-planar gold(III) up to 1.9 mm/s off, most of all where the measured one is near zero.", "At Mg and Zn, a coarser mesh of k-points may change the gradient by up to a quarter, or by 0.04 × 10²¹ V/m² where it is small."]}, "run_times": {"this_property": ["r²SCAN single point with electric field gradients (18 atoms, 648 k-points): 96 s on 4 vCPUs (Intel Xeon).", "r²SCAN single point with electric field gradients on a coarser k-mesh as a check (18 atoms, 300 k-points): 40 s on 4 vCPUs (Intel Xeon).", "r²SCAN single point (18 atoms, 300 k-points): 1.8 min on 4 vCPUs (Intel Xeon).", "Together these used 16 vCPU-minutes."]}}